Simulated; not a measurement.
{"material": "amorphous As₃₇Te₆₃", "nominal_atomic_percent": {"As": 37.0, "Te": 63.0}, "how_its_cells_were_made": "A learned potential (a NEP) cooled 6 melts of about 100 atoms (starting temperature 1200 K) at 0.7 K/ps, under 0.3 GPa, and another, PET-MAD, annealed them. VASP, in r²SCAN+rVV10 without spin, then relaxed each glass's atoms and volume at 0 K. The melts were cooled under a load, which was chosen to bring six trial glasses near their measured densities. So fast a quench leaves more disorder than a real glass has, and the composition may really crystallise or unmix.", "cell": "Number 1 of 6. One cell's values scatter about the glass's.", "atoms_in_the_cell": {"As": 36, "Te": 62}, "structure": {"method": "A learned potential's quench, last relaxed in r²SCAN+rVV10 by our DFT code.", "cubic_cell_side_angstrom": 14.814, "positions_angstrom": {"As": [[2.96, 8.54, 4.38], [7.84, 0.81, 2.93], [10.61, 7.72, 1.75], [5.78, 3.68, 3.97], [3.0, 13.64, 12.09], [11.87, 1.93, 8.91], [9.89, 12.68, 2.9], [6.46, 13.0, 10.88], [6.99, 7.46, 0.08], [4.92, 8.52, 1.02], [9.94, 1.58, 7.41], [11.83, 11.66, 10.03], [11.33, 4.31, 9.39], [5.75, 1.93, 2.18], [4.12, 12.3, 10.34], [0.92, 7.82, 7.76], [3.75, 12.43, 14.22], [7.4, 5.69, 1.76], [3.76, 13.3, 4.01], [3.32, 8.07, 13.96], [3.99, 14.08, 8.58], [5.0, 9.85, 5.08], [10.26, 10.57, 8.51], [8.36, 6.44, 8.54], [11.81, 0.41, 1.88], [3.8, 11.83, 6.03], [14.45, 12.78, 14.37], [4.61, 2.29, 5.69], [9.82, 5.46, 1.28], [8.16, 8.36, 6.9], [9.63, 5.6, 13.62], [10.67, 9.61, 5.05], [10.41, 7.27, 4.21], [4.76, 5.81, 9.32], [13.67, 14.71, 11.33], [12.96, 14.71, 13.74]], "Te": [[11.83, 3.86, 4.42], [14.5, 6.18, 11.43], [10.87, 13.06, 13.5], [11.04, 7.66, 12.76], [6.55, 3.64, 0.27], [1.56, 14.59, 5.21], [10.19, 13.68, 10.45], [2.13, 14.78, 0.82], [8.94, 0.69, 13.58], [0.9, 1.13, 8.63], [8.1, 11.79, 4.56], [7.8, 7.11, 4.62], [14.09, 5.95, 8.69], [13.09, 12.84, 8.03], [13.47, 4.87, 0.51], [10.09, 4.99, 7.17], [0.73, 11.64, 8.78], [11.73, 8.37, 8.63], [2.83, 4.25, 8.43], [9.69, 1.93, 1.14], [8.57, 9.26, 1.26], [4.18, 1.49, 9.99], [11.1, 14.53, 4.34], [2.05, 10.46, 14.61], [3.25, 5.12, 12.81], [9.18, 9.69, 12.73], [3.29, 3.38, 0.14], [0.39, 1.97, 11.28], [0.09, 13.49, 2.13], [12.74, 10.84, 14.09], [11.71, 10.72, 2.91], [8.28, 9.86, 10.08], [6.0, 11.11, 13.63], [2.36, 2.31, 4.38], [11.71, 4.04, 13.17], [13.97, 7.57, 3.47], [0.36, 8.84, 11.46], [1.85, 10.49, 2.94], [14.25, 5.19, 4.85], [13.4, 2.31, 2.65], [1.25, 11.27, 5.72], [8.19, 2.9, 4.65], [2.58, 6.21, 6.46], [9.35, 3.59, 10.93], [2.53, 8.38, 9.79], [5.66, 8.98, 7.47], [8.18, 1.51, 9.39], [0.6, 12.54, 11.52], [12.98, 9.11, 6.24], [3.95, 6.79, 2.71], [7.12, 13.52, 0.68], [6.57, 13.61, 8.3], [13.65, 2.18, 7.01], [5.73, 14.79, 5.0], [10.07, 13.75, 7.46], [0.04, 7.29, 0.76], [4.88, 8.97, 12.08], [0.63, 2.27, 14.77], [5.83, 0.55, 12.02], [5.64, 4.57, 11.52], [6.53, 4.8, 7.72], [6.07, 11.71, 2.62]]}}, "density": {"method": "The volume that VASP's r²SCAN+rVV10 gave after the learned potential's quench.", "known_error": "It was about 4% under the measured density in 32 chalcogenide glasses and films.", "g_per_cm3": 5.42}, "thermal_conductivity": {"method": "Calculated by the harmonic theory of Allen and Feldman, in r²SCAN+rVV10 without spin, by our plane-wave PAW DFT code. That relaxed the cell's atoms again at its volume, to 0.003 eV/Å, and found its force constants by perturbation theory, at 300 eV and Γ. They were interpolated to 4×4×4 wavevectors, with the long-ranged forces of the Born charges. A mode's diffusivity sums its couplings to the others by the heat flux, and we gave that sum's delta function a Gaussian's standard deviation of 0.3 meV, which is four spacings of the lower half of the modes. The modes have Bose–Einstein statistics, and the structure is frozen at every temperature. Anharmonicity, the long free paths of sound waves, any electrons' heat and a film's interfaces are left out.", "known_error": "It usually reads low, and it failed its check on changes. For about 35 chalcogenide glasses and films at room temperature, it gave a median of about 0.75 of the measured value, and 0.6 to 1.15 for eight in ten. Most bulk selenides read about 0.7, as did Ge₂Sb₂Te₅, the best-measured film, while one laboratory's films and two Te-rich glasses mostly read high. It followed the changes among bulk Ge–Ga–Se glasses, but among like tellurides it did worse than assuming none. Other temperatures are unchecked, and many such glasses soften or crystallise below 600 K.", "at_300_k_w_per_m_k": 0.137, "along_x_y_and_z_at_300_k_w_per_m_k": [0.128, 0.128, 0.154], "by_temperature_w_per_m_k": {"100 K": 0.13, "150 K": 0.134, "200 K": 0.135, "250 K": 0.136, "300 K": 0.137, "400 K": 0.137, "500 K": 0.137, "600 K": 0.137}}, "dielectric_response": {"method": "Perturbation theory in r²SCAN+rVV10 by our DFT code, on one shifted k-point, with the ions' part from the harmonic modes at Γ. One soft mode can dominate that part in a cell.", "known_error": "These weren't checked against measurements, and defect levels in a quenched cell's gap can inflate them. In 99 chalcogenide cells the electronic constant was a median 6% above that of a method in VASP, and the static one 9%. In this cell, the program warned that the k-points may be too few for this response.", "electronic_dielectric_constant": 17.4, "static_dielectric_constant": 27.7, "mean_born_charges_e": {"As": 0.77, "Te": -0.45}}, "run_times": ["r²SCAN+rVV10 relaxation, perturbation theory with a field and Allen–Feldman sums in our DFT code (98 atoms): 1,247 s on 16 vCPUs (AMD EPYC)."]}